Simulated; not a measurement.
{"formula": "BaSn3Te4", "space_group": "Cmmm", "property": "dielectric response", "method": {"name": "r²SCAN perturbation theory for the field, and r²SCAN+rVV10 finite displacements for the vibrations, at 0 K", "program": "dft", "known_error": "In our tests against measurements, in r²SCAN, electronic permittivities of main-group and closed-shell compounds were typically 4% too high (65 crystals)."}, "notes": ["In our tests on crystals that have gaps under 1.5 eV and no Pb or Bi, the electronic permittivity was up to 40% off.", "The indices and the reflectance, at normal incidence, hold well below the gap and above the vibrations, and the polarisability is by Clausius and Mossotti's relation. A single permittivity is a mean over directions, and the single index and the reflectance follow from the mean electronic permittivity. The principal indices are listed lowest first, and the birefringence is their spread.", "Tensors have x along a and y in the plane of a and b, and a Born tensor is that of the atom at its site's listed position, with a row for each direction of the field. An element's sites are numbered in the structure's order.", "The listed frequencies are harmonic, at Γ and transverse, with each degenerate set given once, and a negative one is imaginary. Stability away from Γ wasn't calculated.", "The remaining notes are on the crystal's structure and ground state.", "The ground state's two gaps alone don't show whether spin–orbit coupling has inverted the bands.", "With spin–orbit coupling a gap in r²SCAN+rVV10 is usually too narrow, unless the bands are inverted, so it needn't be nearer the real one than the gap without."], "caution": "Some of these results are doubtful; see the notes after them.", "structure": {"cell": {"a": 9.276, "b": 13.056, "c": 4.595}, "sites": [["Ba", "2a", 0, 0, 0], ["Sn", "2b", 0.5, 0, 0], ["Sn", "4f", 0.25, 0.25, 0.5], ["Te", "4h", 0.2671, 0, 0.5], ["Te", "4i", 0, 0.2589, 0]], "relaxed_in": "r²SCAN+rVV10", "starting_structure": "a calculated one from the Alexandria database"}, "values": {"static_permittivity": null, "electronic_permittivity": 22.3, "ionic_permittivity": null, "refractive_index": 4.72, "principal_refractive_indices": [4.607, 4.74, 4.808], "birefringence": 0.201, "reflectance_below_the_gap": 0.423, "electronic_polarisability_Å3_per_formula_unit": 58.2, "static_permittivity_tensor": null, "electronic_permittivity_tensor": [[22.5, 0, 0], [0, 21.2, 0], [0, 0, 23.1]], "born_charges_e": [{"site": "Ba", "mean": 2.08, "tensor": [[2.66, 0, 0], [0, 1.91, 0], [0, 0, 1.67]]}, {"site": "Sn1", "mean": 3.99, "tensor": [[3.02, 0, 0], [0, 3.94, 0], [0, 0, 5.01]]}, {"site": "Sn2", "mean": 6.81, "tensor": [[6.97, -1.26, 0], [-1.27, 6.65, 0], [0, 0, 6.81]]}, {"site": "Te1", "mean": -4.3, "tensor": [[-3.24, 0, 0], [0, -5.98, 0], [0, 0, -3.7]]}, {"site": "Te2", "mean": -5.54, "tensor": [[-6.57, 0, 0], [0, -3.6, 0], [0, 0, -6.45]]}], "infrared_active_frequencies_cm-1": [-65, -63, -60, 35, 36, 50, 59, 64, 65, 113, 117, 119, 119, 123], "permittivity_that_each_adds": null, "other_optical_frequencies_cm-1": [58, 76, 81, 90, 106, 110, 118], "highest_polar_longitudinal_frequency_cm-1": 140}, "ground_state": {"method": "r²SCAN+rVV10", "program": "dft", "energy_above_hull_meV_per_atom": 63, "magnetic_order": "none"}, "notes_on_the_results": {"notes": ["The least direct gap is only 0.50 eV in r²SCAN+rVV10, whose gaps are usually too narrow, so the electronic permittivity and the figures that grow with it may be too large. In our tests r²SCAN's ε∞ was 7% above measurement in GaAs, but 29% in Cu₂O, whose band edge has d states.", "The static permittivity is too unsure to count as a result. A vibration at Γ is imaginary, at 65i cm⁻¹, so in r²SCAN+rVV10 the crystal would distort, unless zero-point motion or heat holds it. The ions' response holds only at a minimum. Moving the atoms along the vibration at 65i cm⁻¹ would lower the space group to Amm2. From the electrons and the real vibrations alone, the static permittivity would be 28.0 along a, 30.3 along b and 35.3 along c, with a mean of 31.2. That leaves out a polar vibration that came out imaginary or at zero, so a real crystal's value may be far higher for a field along that vibration's dipole.", "The lowest optical vibration's kinetic energy is 57% Sn and 43% Te, and the highest one's 75% Sn and 24% Ba.", "By site, the lowest vibration's kinetic energy is 57% Sn2 and 43% Te2.", "Spin–orbit coupling may invert the bands, and these values, which leave it out, could then be far off.", "The structure's symmetry forbids piezoelectricity.", "The remaining notes are on the crystal's structure and ground state.", "In r²SCAN+rVV10, a gap as narrow as this crystal's is often half the real one, or less."]}, "run_times": {"this_property": ["r²SCAN+rVV10 finite-difference Γ-point phonons with their ground state (8 atoms, 128 k-points): 1.9 min on 16 vCPUs (Intel Xeon).", "r²SCAN DFPT permittivity and Born charges with their ground state (8 atoms, 128 k-points, 686-point k-mesh for the density and further k-points of its own for the field's response): 5.6 min on 16 vCPUs (AMD EPYC).", "Together these used 2.0 vCPU-hours."]}}